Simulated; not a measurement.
{"material": "amorphous Si₅₇Ge₂₉Ca₁₄ oxide", "family": "silicate glasses and oxynitrides", "design": {"base": "Si", "second": "Ca", "second_percent": 14, "third": "Ge", "third_percent": 29, "fourth": null, "fourth_percent": 0, "nitrogen": 0}, "nominal_atomic_percent": {"Ca": 4.9, "Ge": 10.14, "O": 65.03, "Si": 19.93}, "method": "One cell of this glass, which learned potentials quenched from the melt and DFT then relaxed. One cell's values scatter about the glass's. Springs kept the hot anions from pairing. So fast a quench leaves more disorder than a real glass has, and the composition may really crystallise or unmix. VASP then calculated the cells in r²SCAN+rVV10 at one k-point, without spin. A cell counts as relaxed if no force is over 0.15 eV/Å. A learned potential proposes how the ions follow a strain or a field, and directions in which it slides are pinned. That can leave one cell's modulus a fifth too high. The moduli are Voigt's averages, an upper bound. Neighbours are counted within 1.32 times the cation's usual distance to its three nearest anions, and their means are over the cations. The mean bond length averages each kind of bond's median. The formation energy is from the elements' crystals and molecules, whose runs had their own cutoff and k-meshes, with no correction. The electrons' responses are plain r²SCAN's. The spectrum is of independent electrons on a finer mesh, with the empty bands raised by HSE06's shift. Tauc's line is fitted where α is 30,000 to 200,000 per cm, and no gap is given where it ends well below the cells' lowest transitions. The index is at 633 nm, from ε∞ in a finite field, with that spectrum's dispersion.", "check_against_measurements": {"summary": "Against measurements on dense films and bulk glasses of oxides and oxynitrides, this method's mean error, and its root-mean-square error in a change, were: density 1% low and 5% (45 cases); Young's modulus 18% low and 21% (29 cases); index 1% high and 3% (34 cases); dielectric constant κ 3% low and 37% (76 cases); Tauc gap 13% low and 23% (31 cases, and 1 with no value). Over amorphous materials of all sorts, they were 1% high and 2% for 50 bond lengths, and 1% high and 13% for 53 coordination numbers. No formation energy or thermal conductivity was compared.", "properties": {"density": {"bar": "met", "least_change_taken_as_resolved": "12%"}, "Young's modulus": {"bar": "missed, with an error in a change of 21% (23% among films), against a bar of 11% and 64% for predicting no change", "least_change_taken_as_resolved": "26%"}, "refractive index": {"bar": "missed, with an error in a change of 4.1% among films, against a bar of 3.5% and 19% for predicting no change", "least_change_taken_as_resolved": "7%"}, "dielectric constant κ": {"bar": "missed, with an error in a change of 37% (45% among films), against a bar of 15% and 90% for predicting no change", "least_change_taken_as_resolved": "57%"}, "Tauc gap": {"bar": "missed, with an error in a change of 23%, against a bar of 9% and 39% for predicting no change", "least_change_taken_as_resolved": "26%"}, "mean bond length": {"bar": "missed, with an error in a change of 2.7% among films, against a bar of 2% and 22% for predicting no change", "least_change_taken_as_resolved": "4%"}, "mean coordination number": {"bar": "missed, with an error in a change of 13% (15% among films), against a bar of 10% and 69% for predicting no change", "least_change_taken_as_resolved": "17%"}}}, "atoms_in_the_cell": {"Ca": 5, "Ge": 10, "O": 65, "Si": 20}, "density_g_per_cm3": 2.826, "youngs_modulus_gpa": 53.868, "mean_coordination": 4.229, "mean_bond_length_angstrom": 1.79, "formation_energy_ev_per_atom": -2.615, "bulk_modulus_gpa": 41.778, "shear_modulus_gpa": 20.959, "failures": [], "structure_from_the_learned_potential": {"cubic_cell_side_angstrom": 11.432, "positions_angstrom": {"Ca": [[4.089, 9.718, 6.047], [3.637, 11.074, 10.326], [5.25, 0.035, 3.357], [10.82, 6.697, 4.367], [9.206, 5.236, 1.667]], "Ge": [[8.465, 0.786, 3.918], [7.291, 1.081, 0.97], [7.602, 10.56, 6.166], [5.576, 3.516, 0.292], [3.366, 1.247, 6.506], [6.292, 4.427, 6.881], [6.545, 5.136, 9.983], [0.928, 11.01, 8.009], [7.499, 7.858, 9.116], [0.137, 1.703, 1.285]], "O": [[2.488, 2.662, 5.949], [10.207, 9.829, 9.677], [1.35, 10.008, 9.444], [0.558, 2.726, 4.107], [7.123, 4.911, 8.357], [3.997, 1.964, 2.918], [2.168, 11.423, 3.09], [4.226, 9.457, 8.809], [8.974, 7.28, 8.392], [11.365, 3.799, 7.542], [10.351, 5.326, 9.405], [4.239, 0.394, 5.325], [4.433, 1.556, 7.901], [7.126, 5.163, 5.571], [4.169, 6.581, 9.15], [7.21, 4.274, 0.006], [0.371, 9.354, 2.586], [10.696, 7.008, 2.058], [7.484, 5.364, 2.859], [6.438, 2.701, 6.644], [8.484, 9.695, 7.497], [6.8, 1.947, 9.118], [7.033, 0.281, 4.794], [7.015, 6.765, 10.414], [11.25, 10.045, 7.117], [2.408, 1.361, 10.016], [8.816, 0.382, 8.968], [2.775, 4.109, 3.63], [6.183, 7.834, 7.992], [0.288, 8.708, 0.128], [0.238, 1.076, 8.544], [7.447, 1.637, 2.602], [0.108, 7.652, 9.198], [4.503, 4.117, 1.515], [0.28, 10.83, 4.747], [5.766, 1.784, 0.412], [11.109, 6.308, 7.05], [10.146, 4.684, 3.75], [5.328, 4.229, 3.982], [0.397, 3.247, 10.019], [9.483, 2.127, 4.29], [7.222, 8.804, 2.859], [5.01, 4.266, 10.225], [2.107, 5.415, 7.802], [7.692, 9.421, 9.881], [6.788, 9.106, 5.528], [6.503, 0.019, 7.297], [3.795, 0.058, 1.11], [1.848, 2.072, 1.433], [9.36, 9.08, 1.221], [8.974, 10.816, 3.01], [11.369, 1.033, 11.139], [11.155, 0.437, 2.369], [2.394, 11.28, 7.09], [3.775, 7.483, 7.001], [8.46, 1.62, 11.238], [4.581, 4.857, 7.041], [10.536, 2.998, 1.884], [9.261, 11.126, 5.581], [9.303, 2.946, 9.113], [5.845, 6.935, 4.204], [1.147, 4.901, 5.431], [7.159, 10.757, 1.111], [10.209, 8.613, 5.122], [4.815, 9.35, 3.937]], "Si": [[10.881, 8.502, 1.526], [4.192, 3.605, 3.027], [0.652, 10.833, 3.188], [0.752, 5.075, 6.986], [6.176, 8.518, 4.098], [10.447, 6.694, 8.517], [8.815, 10.222, 8.983], [6.494, 5.428, 4.063], [4.616, 8.0, 8.409], [8.179, 9.817, 2.034], [10.68, 3.781, 9.026], [10.5, 3.161, 3.574], [2.92, 1.0, 2.023], [1.783, 3.53, 4.762], [10.562, 10.054, 5.619], [0.882, 1.676, 9.945], [6.062, 1.522, 7.7], [8.343, 1.753, 9.621], [3.617, 5.96, 7.712], [0.129, 9.049, 10.006]]}}, "structure_relaxed_by_dft": {"cubic_cell_side_angstrom": 11.41, "positions_angstrom": {"Ca": [[4.061, 9.705, 6.043], [3.701, 11.084, 10.307], [5.234, 0.023, 3.336], [10.766, 6.69, 4.366], [9.178, 5.211, 1.645]], "Ge": [[8.438, 0.772, 3.94], [7.277, 1.067, 0.978], [7.566, 10.529, 6.17], [5.583, 3.508, 0.291], [3.364, 1.258, 6.487], [6.31, 4.417, 6.86], [6.569, 5.125, 9.96], [0.931, 10.993, 7.995], [7.496, 7.86, 9.105], [0.116, 1.7, 1.271]], "O": [[2.478, 2.674, 5.928], [10.197, 9.814, 9.67], [1.361, 9.997, 9.431], [0.545, 2.723, 4.085], [7.151, 4.909, 8.33], [3.984, 1.958, 2.912], [2.145, 11.406, 3.078], [4.214, 9.456, 8.761], [8.974, 7.282, 8.386], [11.34, 3.794, 7.518], [10.351, 5.328, 9.39], [4.23, 0.399, 5.303], [4.424, 1.577, 7.885], [7.141, 5.149, 5.543], [4.163, 6.572, 9.136], [7.233, 4.247, 0.004], [0.354, 9.327, 2.598], [10.651, 6.984, 2.06], [7.439, 5.327, 2.816], [6.453, 2.687, 6.63], [8.462, 9.67, 7.495], [6.79, 1.949, 9.118], [6.994, 0.261, 4.799], [7.028, 6.755, 10.406], [11.227, 10.022, 7.108], [2.417, 1.346, 9.991], [8.815, 0.395, 8.94], [2.761, 4.104, 3.602], [6.18, 7.819, 7.981], [0.286, 8.687, 0.139], [0.244, 1.09, 8.513], [7.422, 1.622, 2.613], [0.134, 7.645, 9.176], [4.51, 4.114, 1.513], [0.263, 10.827, 4.742], [5.753, 1.768, 0.407], [11.093, 6.309, 7.025], [10.101, 4.681, 3.742], [5.313, 4.2, 3.997], [0.421, 3.252, 9.998], [9.457, 2.119, 4.298], [7.197, 8.771, 2.86], [5.026, 4.258, 10.195], [2.11, 5.398, 7.771], [7.678, 9.423, 9.883], [6.773, 9.065, 5.527], [6.475, 0.013, 7.308], [3.79, 0.059, 1.112], [1.828, 2.078, 1.431], [9.336, 9.063, 1.214], [8.943, 10.784, 3.017], [11.339, 1.032, 11.099], [11.107, 0.426, 2.347], [2.391, 11.267, 7.065], [3.78, 7.461, 6.975], [8.46, 1.6, 11.232], [4.595, 4.843, 7.029], [10.488, 2.992, 1.878], [9.23, 11.119, 5.585], [9.294, 2.955, 9.123], [5.824, 6.904, 4.192], [1.133, 4.903, 5.401], [7.128, 10.72, 1.113], [10.169, 8.608, 5.109], [4.792, 9.328, 3.947]], "Si": [[10.851, 8.478, 1.528], [4.184, 3.596, 3.019], [0.631, 10.816, 3.182], [0.751, 5.067, 6.96], [6.151, 8.487, 4.1], [10.445, 6.694, 8.498], [8.807, 10.213, 8.974], [6.476, 5.402, 4.045], [4.61, 7.989, 8.387], [8.152, 9.784, 2.037], [10.672, 3.783, 9.013], [10.458, 3.157, 3.568], [2.904, 1.005, 2.016], [1.77, 3.53, 4.735], [10.528, 10.047, 5.616], [0.893, 1.677, 9.918], [6.055, 1.524, 7.698], [8.338, 1.755, 9.615], [3.622, 5.942, 7.695], [0.146, 9.037, 9.995]]}}, "run_times": ["melt and quench on the learned potential PET-MAD-S 1.6 (with VASP's single points, to correct its pressure), 6 runs (100 to 103 atoms): 6,732 to 13,722 s each on 4 vCPUs (AMD EPYC).", "r²SCAN+rVV10 relaxation in VASP, 6 runs (100 to 103 atoms): 502 to 1,943 s each on 16 vCPUs (AMD EPYC, Intel Xeon).", "r²SCAN response to a field in VASP, 4 runs (100 atoms): 1,491 to 2,813 s each on 16 vCPUs (AMD EPYC).", "r²SCAN+rVV10 force constants in VASP, 4 runs (100 atoms): 983 to 1,769 s each on 16 vCPUs (AMD EPYC, Intel Xeon).", "r²SCAN+rVV10 elastic constants in VASP, 5 runs (100 to 103 atoms): 1,544 to 2,360 s each on 16 vCPUs (AMD EPYC, Intel Xeon).", "HSE06 levels in VASP, 4 runs (100 atoms): 204 to 338 s each on 16 vCPUs (AMD EPYC, Intel Xeon).", "r²SCAN optical spectrum in VASP, 4 runs (100 atoms): 543 to 1,204 s each on 16 vCPUs (AMD EPYC).", "r²SCAN response to a field in VASP (again, by damped steps, as the Born charges had missed their sum rule), 2 runs (100 atoms): 2,134 to 3,819 s each on 16 vCPUs (AMD EPYC).", "r²SCAN+rVV10 elastic constants in VASP, with no result: 1,800 s on 16 vCPUs (Intel Xeon)."]}